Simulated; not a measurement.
{"formula": "ThRe4Si2", "space_group": "Pnnm", "property": "plasma frequency and Fermi velocity", "method": {"name": "r²SCAN", "program": "The DFT code and BoltzTraP2 26.3.1", "known_error": "In our tests on 28 metals, its plasma frequencies missed the measured ones by 13% in the median and were mostly too high, most of all in the magnets Fe and FeSn, at 1.7 and 2.6 times the measured."}, "notes": ["BoltzTraP2 interpolated the bands from 539 irreducible k-points. The sums over the Fermi surface are at 300 K, without spin–orbit coupling. The plasma frequency is Drude's, unscreened. All electrons are taken to have one mean free path λ, which isn't calculated. Correlations that make electrons heavier are left out."], "values": {"plasma_frequency_eV": 2.0, "rms_fermi_velocity_1e5_m_per_s": 2.58, "resistivity_times_mean_free_path_1e-16_ohm_m2": 34.7, "lowest_plasma_frequency_eV": 1.01, "highest_plasma_frequency_eV": 2.98, "resistivity_times_mean_free_path_along_best_axis_1e-16_ohm_m2": 17.0, "resistivity_times_mean_free_path_along_worst_axis_1e-16_ohm_m2": 97.9}, "structure": {"cell": {"a": 7.202, "b": 15.64, "c": 4.167}, "sites": [["Th", "4g", 0.0885, 0.1174, 0], ["Re", "4g", 0.0683, 0.5802, 0], ["Re", "4g", 0.2384, 0.3205, 0], ["Re", "4g", 0.359, 0.9485, 0], ["Re", "4g", 0.5003, 0.2063, 0], ["Si", "4g", 0.193, 0.7267, 0], ["Si", "4g", 0.3253, 0.474, 0]], "relaxed_in": "r²SCAN", "starting_structure": "a measured one from the Crystallography Open Database"}, "ground_state": {"method": "r²SCAN", "program": "dft", "energy_above_hull_meV_per_atom": 0, "magnetic_order": "none"}, "notes_on_the_results": {"notes": ["The plasma frequency is 2.98 eV along c, 1.46 along b and 1.01 along a, with a root mean square of 2.00. On their own k-mesh, these sums have 0.39 states per eV and atom at the Fermi level.", "The resistivity times λ is 17.0 × 10⁻¹⁶ Ω m² along c, 57.1 along b and 97.9 along a, with a harmonic mean of 34.7."]}, "run_times": {"this_property": ["r²SCAN single point with band energies, 7 runs (28 atoms, 96 k-points): from 32 s (bands at 215 k-points) to 91 s (bands at 539 k-points) on 16 vCPUs, summing to 7.3 min.", "BoltzTraP2, band interpolation and Boltzmann transport, 4 runs (28 atoms): from 2 s (13 bands, 42 irreducible k-points) to 4 s (14 bands, 539 irreducible k-points) on 4 vCPUs (AMD EPYC), summing to 12 s.", "Together these used 2.0 vCPU-hours."]}}